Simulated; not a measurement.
{"formula": "TmHBrCl", "space_group": "P6_3mc", "property": "Bader charges", "method": {"name": "r²SCAN+rVV10, with Bader's analysis of the density", "program": "our DFT code", "known_error": "In our tests on ten compounds of lanthanides with 4f in the core, our DFT code's charge on the lanthanide was 0.03 to 0.08 e higher than VASP's, and no other element's differed by more."}, "notes": ["A Bader charge is not an oxidation state: in a salt it's usually smaller, and in an alloy it also counts how the atoms share the space.", "Our own script averages the atoms' charges, and gives any maximum of the density on a bond between two like atoms of a non-metal or metalloid to those atoms.", "The remaining notes are on the crystal's structure and ground state.", "Tm is calculated as trivalent, with its 4f electrons held in the core, so their moment and levels are left out. Its PAW file is pslibrary's, regenerated with an added f projector that was set by agreement with VASP.", "Tm's empty 4f level may really lie below the conduction band, and narrow the gap.", "The gap in r²SCAN+rVV10 is usually too narrow, unless a real 4f level lies inside it."], "values": {"mean_charges_e": {"Tm": 1.99, "H": -0.62, "Br": -0.65, "Cl": -0.72}, "mean_basin_volumes_Å3": {"Tm": 13.3, "H": 6.8, "Br": 31.4, "Cl": 27.9}}, "structure": {"cell": {"a": 3.692, "c": 13.44}, "sites": [["Tm", "2a", 0, 0, 0], ["H", "2b", "1/3", "2/3", 0.0013], ["Br", "2b", "1/3", "2/3", 0.6421], ["Cl", "2b", "1/3", "2/3", 0.3727]], "relaxed_in": "r²SCAN+rVV10", "starting_structure": "a calculated one from the Open Quantum Materials Database"}, "ground_state": {"method": "r²SCAN+rVV10", "program": "our DFT code", "energy_above_hull_meV_per_atom": 2, "magnetic_order_without_4f_moments": "none"}, "run_times": {"this_property": ["Our DFT code, r²SCAN+rVV10 single point with Bader charges (8 atoms, 300 k-points): 16 s on 4 vCPUs (Intel Xeon)."]}}